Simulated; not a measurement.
{"formula": "Ag7Zn2", "space_group": "P-62m", "property": "relaxed structure and formation energy", "method": {"name": "r²SCAN", "program": "dft", "known_error": "On alloys and other crystals with few anions or none in our tests, it missed measured formation enthalpies by 0.05 eV per atom and volumes by 1.5% on average. Its competing phases and elements may have used any of our builds. Put on one zero, their energies agreed within 0.13 meV per atom in nine of ten, but about one magnetic run in fifty ended in another state."}, "notes": ["A learned potential took the relaxation's first steps, and DFT finished it. No distortion of lower symmetry was looked for, except any that an order of spins or orbitals brings, so the crystal may be unstable against one.", "The hull is built from a list of measured and predicted phases of these elements, in the same method. Most of those were relaxed by a learned potential and then loosely by DFT, which in a few left the potential's cell as it was.", "In our tests the cohesive energies of 22 transition metals missed by 0.4 eV per atom on average, and a compound carries its elements' errors in proportion.", "The states at the Fermi level are averaged over about 0.1 eV.", "A label such as Ag1 counts that element's sites, in the structure's order.", "The formation energy is relative to fcc Ag and hcp Zn.", "Our list of phases has no other structure of this formula, so none was compared."], "values": {"formation_energy_eV_per_atom": -0.005, "energy_above_hull_meV_per_atom": 20, "cohesive_energy_eV_per_atom": 2.56, "band_gap_eV": 0.0, "states_at_fermi_level_per_eV_per_atom": 0.26, "unenhanced_sommerfeld_coefficient_mJ_per_K2_per_mol_of_atoms": 0.6, "density_g_per_cm3": 9.83, "volume_Å3_per_atom": 16.62, "magnetic_order": "none", "dimensions_of_bonding": 3, "is_polar": false, "nearest_neighbours_Å": {"Ag–Zn": 2.67, "Ag–Ag": 2.81}, "neighbours": {"Ag1": "11 Ag (6 at 2.81, 3 at 2.84 and 2 at 2.87 Å)", "Ag2": "9 Ag at 2.84 to 3.02 Å and 4 Zn at 2.85 Å", "Ag3": "2 Zn at 2.67 Å and 10 Ag at 2.81 to 3.02 Å [anticuboctahedron]", "Zn": "9 Ag (3 at 2.67 and 6 at 2.85 Å) and 2 Zn at 2.87 Å"}, "lowest_mixture_of_other_formulas": [{"formula": "Ag2Zn", "space_group": "P-62m", "share_of_atoms": 0.667, "formation_energy_eV_per_atom": -0.038, "structure_is_from": "Alexandria"}, {"formula": "Ag", "share_of_atoms": 0.333}], "energy_above_that_mixture_meV_per_atom": 20}, "structure": {"cell": {"a": 7.752, "c": 2.875}, "sites": [["Ag", "1a", 0, 0, 0], ["Ag", "3f", 0.3663, 0, 0], ["Ag", "3g", 0.6886, 0, 0.5], ["Zn", "2d", "1/3", "2/3", 0.5]], "relaxed_in": "r²SCAN", "before_relaxation": {"source": "a calculated one from the Alexandria database", "space_group": "P-62m", "cell": {"a": 7.853, "c": 2.904}, "sites": [["Ag", "1a", 0, 0, 0], ["Ag", "3f", 0.3672, 0, 0], ["Ag", "3g", 0.6889, 0, 0.5], ["Zn", "2d", "1/3", "2/3", 0.5]]}}, "notes_on_the_results": {"notes": ["The relaxed crystal is itself among the listed phases, one from Alexandria.", "No lower state came from starting with parallel spins."]}, "run_times": {"relaxation_and_ground_state": ["The learned potential PET-MAD, first guess at the structure, which DFT may not use (9 atoms): 12 s on 4 vCPUs (AMD EPYC).", "r²SCAN single point, 5 runs (9 atoms): from 10 s (300 k-points, light settings) to 23 s (833 k-points) on 4 vCPUs (AMD EPYC), summing to 82 s.", "r²SCAN relaxation (9 atoms, 325 k-points, 7 steps): 24 s on 4 vCPUs (AMD EPYC).", "r²SCAN relaxation (9 atoms, 833 k-points, 6 steps): 16 s on 16 vCPUs (AMD EPYC).", "r²SCAN single point with band energies (9 atoms, 350 k-points, bands at 164 k-points): 12 s on 16 vCPUs (AMD EPYC).", "Together these used 15 vCPU-minutes."]}}